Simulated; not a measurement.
{"formula": "LaCu2", "space_group": "P6/mmm", "property": "relaxed structure and ground state", "method": {"name": "r²SCAN+rVV10", "program": "dft", "in_general": "The crystal is relaxed with density functional theory in a plane-wave PAW code, using r²SCAN+rVV10, with spin. That is r²SCAN, a meta-GGA functional, with the nonlocal rVV10 term for dispersion forces. DFT starts from a learned potential's guess (PET-MAD or PET-OMat) where that lies near the starting structure, and from the starting structure too where the guess goes far. A few collinear magnetic orders are tried wherever a moment survives, and the relaxation keeps the starting symmetry unless such an order lowers it. All this is at 0 K, for perfectly ordered crystals, without zero-point energy, spin–orbit coupling or a Hubbard U."}, "structure": {"cell": {"a": 4.283, "c": 3.831}, "sites": [["La", "1a", 0, 0, 0], ["Cu", "2d", "1/3", "2/3", 0.5]], "relaxed_in": "r²SCAN+rVV10", "starting_structure": "a measured one from the Crystallography Open Database", "before_relaxation": {"space_group": "P6/mmm", "cell": {"a": 4.345, "c": 3.819}, "sites": [["La", "1a", 0, 0, 0], ["Cu", "2d", "1/3", "2/3", 0.5]]}}, "values": {"volume_Å3_per_atom": 20.28, "density_g_per_cm3": 7.26, "formation_energy_eV_per_atom": -0.175, "cohesive_energy_eV_per_atom": 4.34, "band_gap_eV": 0.0, "magnetic_order": "none"}, "measured": ["Measured at an unlisted temperature: a = 4.345 Å and c = 3.819 Å (Cirafici and Palenzona, Journal of the Less-Common Metals 53, 199, 1977; COD 1524225). The relaxed volume is 2.5% smaller."], "notes_on_the_results": {"notes": ["Relaxed LaCu₂: space group P6/mmm, 3 atoms in the primitive cell, 20.28 Å³ per atom, 7.26 g/cm³", "Neighbours: La has 12 Cu at 3.13 Å and 2 La at 3.83 Å. Cu has 3 Cu at 2.47 Å and 6 La at 3.13 Å.", "Formation energy: −0.175 eV per atom, from double hcp La (space group P6_3/mmc) and fcc Cu (space group Fm-3m).", "Cohesive energy: 4.34 eV per atom, from free atoms. The elements' own are La 4.23, Cu 4.13. The calculated values leave out spin–orbit coupling.", "Magnetism: no moments. No lower state came from starting with parallel or opposed spins.", "Band gap (r²SCAN+rVV10): none, so it is a metal. The density of states at the Fermi level, averaged over about 0.1 eV, is 0.57 per eV per atom."]}, "run_times": {"this_calculation": ["r²SCAN+rVV10 single point, 10 runs: from 5 s (3 atoms, 576 k-points, light settings) to 86 s (6 atoms, 384 k-points, spin-polarised, light settings) on 4 vCPUs (Intel Xeon), summing to 4.5 min.", "r²SCAN+rVV10 relaxation (3 atoms, 810 k-points, 5 steps): 44 s on 4 vCPUs (Intel Xeon).", "r²SCAN+rVV10 relaxation (3 atoms, 4,352 k-points, 5 steps): 17 s on 16 vCPUs (AMD EPYC).", "r²SCAN+rVV10 single point with band energies (3 atoms, 810 k-points, bands at 263 k-points): 12 s on 4 vCPUs (Intel Xeon).", "Together these used 26 vCPU-minutes."]}}